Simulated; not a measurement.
{"formula": "Pd12Cu6In", "space_group": "R-3", "property": "electric field gradients and quadrupole couplings", "method": {"name": "r²SCAN", "program": "our DFT code", "known_error": "In our tests on 74 crystals, 83 quadrupole couplings of various elements lay typically 10% from the measured ones, and within 25% four times in five, though small ones can be far off."}, "notes": ["The gradients are for atoms at rest. Vzz is the tensor's principal value of largest size. A coupling is the size of eQVzz/h, for the isotope's tabulated quadrupole moment Q (Stone, IAEA, INDC(NDS)-0833, 2021). A site's number counts its element's sites in the structure's order.", "Spin–orbit coupling is left out, which can move the gradients at and beside In. In our tests it moved some heavy elements' by next to nothing, and Bi's in Bi₂Se₃ by over half."], "caution": "Some of these results are doubtful; see the notes after them.", "values": {"sites": {"Pd1": {"Vzz_1e21_V_per_m2": -2.19, "asymmetry": 0.61, "isotope": "105Pd", "quadrupole_coupling_size_MHz": 34.9, "highest_NQR_line_MHz": 9.86}, "Pd2": {"Vzz_1e21_V_per_m2": 1.41, "asymmetry": 0.88, "isotope": "105Pd", "quadrupole_coupling_size_MHz": 22.6, "highest_NQR_line_MHz": 6.09}, "Cu": {"Vzz_1e21_V_per_m2": 0.71, "asymmetry": 0.77, "Vzz_axis": "at 38° to its shortest bond (to Pd)", "isotope": "63Cu", "quadrupole_coupling_size_MHz": 3.77, "highest_NQR_line_MHz": 2.06}, "In": {"Vzz_1e21_V_per_m2": -0.34, "asymmetry": 0.0, "isotope": "115In", "quadrupole_coupling_size_MHz": 6.3, "highest_NQR_line_MHz": 1.05}}}, "structure": {"cell": {"a": 11.832, "c": 6.665}, "sites": [["Pd", "18f", 0.0123, 0.1422, 0.6621], ["Pd", "18f", 0.0646, 0.5594, 0.6718], ["Cu", "18f", 0.0336, 0.2801, 0.3288], ["In", "3a", 0, 0, 0]], "relaxed_in": "r²SCAN", "starting_structure": "a calculated one from the Alexandria database"}, "ground_state": {"method": "r²SCAN", "program": "our DFT code", "energy_above_hull_meV_per_atom": 31, "magnetic_order": "none"}, "notes_on_the_results": {"notes": ["By Löwdin's projections, Cu's d orbitals hold 9.78 electrons, and dxy + dx²−y² − (dxz + dyz)/2 − dz² is +0.01, with z along the axis of Vzz. These counts move charge from anions to cations, so they compare only between sites with like neighbours, and to about 0.03 electron. A positive imbalance makes Vzz more positive, but uneven p orbitals, which aren't counted, often outweigh it.", "The gradient at Pd1 and Pd2 is what is left of large parts that cancel. In our repeats of gradients over 0.3 × 10²¹ V/m² that passed our other checks, our DFT code's and VASP's sizes differed by over a quarter at 3 of 36 sites of Pd and 12 of 55 of Pt.", "At Pd1, Pd2 and In, a coarser mesh of k-points may change the gradient by up to a quarter, or by 0.04 × 10²¹ V/m² where it is small.", "Where the asymmetry is near 1, Vzz's sign and axis say little."]}, "run_times": {"this_property": ["Our DFT code, r²SCAN single point with electric field gradients, 2 runs (19 atoms): 34 s (392 k-points) and 75 s (756 k-points) on 16 vCPUs (Intel Xeon).", "Our DFT code, r²SCAN single point (19 atoms, 392 k-points): 46 s on 16 vCPUs (Intel Xeon).", "Together these used 41 vCPU-minutes."]}}